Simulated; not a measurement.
{"formula": "Ca6SnO8", "space_group": "Fm-3m", "property": "point defect", "of": {"defect": "interstitial Sn"}, "method": {"name": "DD-RSH-CAM supercell at one k-point, with the atoms held where r²SCAN left them after a search in PBEsol, and corrected for its size", "program": "VASP 6.6.1, with our DFT code for the band gap and the permittivities, and pydefect 0.10.1 for the correction", "known_error": "This sort of defect wasn't checked systematically, but donors' levels deeper than 0.1 eV were 0.4 eV from measured ones on average, and anion vacancies' 0.2 eV."}, "notes": ["VASP then ran DD-RSH-CAM on seven of the defect's structures and on the perfect cell, with the atoms held. Those are the states that were stable in r²SCAN or might become so, and the hybrid hasn't tested any other charge. The valence-band top is the perfect cell's highest level, moved by r²SCAN's step from its k-point to the true top, and the gap of 6.5 eV is DD-RSH-CAM's by our DFT code. These values leave out spin–orbit coupling, which hardly changes the ground state's gap. DD-RSH-CAM's share of exact exchange falls from 100% at short range to 30% at long range, which is the inverse of the crystal's electronic permittivity, and is half way between at 0.3 Å.", "Each charge's spin was chosen at a k-point that splits degenerate levels, and in PBEsol unless another came close there, so a higher one may be the true one. Only its likeliest places were calculated, so a lower one may have been missed. Only the nearest neighbours are listed, so longer bonds may be left out.", "In our tests on nine oxides of Zn, Cd or main-group metals, DD-RSH-CAM's gap was always wider than the measured one, by 0.7 eV on average. So this gap may be too wide, and levels may lie nearer one edge or both than is given.", "The remaining notes are on the crystal's structure and ground state.", "The gap in r²SCAN is typically 20 to 30% too narrow, by our tests."], "caution": "Some of these results are doubtful; see the notes after them.", "structure": {"cell": {"a": 9.521}, "sites": [["Ca", "24d", 0, 0.25, 0.25], ["Sn", "4a", 0, 0, 0], ["O", "8c", 0.25, 0.25, 0.25], ["O", "24e", 0.2208, 0, 0]], "relaxed_in": "r²SCAN", "starting_structure": "a calculated one, made by putting other elements into a structure from the Materials Project or the Crystallography Open Database and relaxing it with the learned potential PET-OMat"}, "values": {"host_band_gap_eV": 6.53, "stable_charges": [4, 2, 0, -1], "transition_levels": [{"charges": "+4/+2", "above_valence_band_eV": 3.12, "below_conduction_band_eV": 3.42}, {"charges": "+2/0", "above_valence_band_eV": 5.29, "below_conduction_band_eV": 1.25}, {"charges": "0/-1", "above_valence_band_eV": 5.93, "below_conduction_band_eV": 0.6}]}, "ground_state": {"method": "r²SCAN", "program": "our DFT code", "energy_above_hull_meV_per_atom": 14, "magnetic_order": "none"}, "notes_on_the_results": {"notes": ["Charges from +4 to −2 were calculated, in a supercell of 60 atoms whose images lie 9.5 Å apart. There, at one mean-value k-point, away from Γ, VASP relaxed 29 defect structures with PBEsol, and then, with r²SCAN, the best at each charge that the defect held. A relaxation stops, often at its first step in the second functional, once it is predicted to gain under 4 meV more in the first or 8 meV in the second, and that gain is counted. One that runs out of steps may have up to 50 meV left. The size correction (after Kumagai and Oba) uses a static permittivity of 11.1.", "As the Fermi level rises through the gap, the defect's charge goes from +4 to +2, then 0, then −1. (+4/+2) lies 3.12 eV above the valence-band top and 3.42 eV below the conduction-band bottom. It takes more than one electron at once (negative U), and there the charge +3 lies 0.26 eV higher. (+2/0) lies 5.29 eV above the valence-band top and 1.25 eV below the conduction-band bottom. It takes more than one electron at once (negative U), and there the charge +1 lies 0.17 eV higher. (0/−1) lies 5.93 eV above the valence-band top and 0.60 eV below the conduction-band bottom.", "Counting from the valence-band top, the study from r²SCAN's energies, in HSE06's gap of 4.9 eV, has (+4/+2) at 2.04 eV; (+2/0) at 4.06 eV; (0/−1) at 4.81 eV. That puts (+4/+2) 2.86 eV, (+2/0) 0.85 eV and (0/−1) 0.09 eV below HSE06's conduction-band bottom.", "At a charge of +2, it has 6 O at 2.34 to 2.72 Å. At a charge of 0, it has 1 O at 1.96 Å, and one O atom has moved 0.8 Å towards it. At a charge of +4, it has 6 O at 2.15 to 2.20 Å. At a charge of −1, with one unpaired electron and 52% of the atoms' spin on one Sn, it has 1 O at 2.00 Å, and one O atom has moved 0.9 Å towards it.", "At a charge of +3, DD-RSH-CAM leaves a force of 0.9 eV/Å, net of any in the perfect cell, on an atom of a localised state that misses being stable by 0.26 eV, so that state might gain up to some tenths of an eV by relaxing."]}, "run_times": {"this_property": ["Our DFT code, r²SCAN DFPT permittivity and Born charges with their ground state (15 atoms, 4×4×4 k-mesh, further k-points of its own for the field's response): 12 s on 16 vCPUs (AMD EPYC).", "Our DFT code, RPA@r²SCAN dielectric matrix at one q-point with its ground state (15 atoms, 4 k-points, 900 empty bands, 150 eV screening cutoff): 14 s on 16 vCPUs (AMD EPYC).", "Our DFT code, DD-RSH-CAM single point (15 atoms, 3×3×3 k-mesh): 16 s on 16 vCPUs (AMD EPYC).", "Our DFT code, DD-RSH-CAM's screened stand-in single point with band energies (15 atoms, 3×3×3 k-mesh, bands at 1 k-point): 23 s on 16 vCPUs (AMD EPYC).", "Our DFT code, r²SCAN single point (15 atoms, 4×4×4 k-mesh): 5 s on 4 vCPUs (Intel Xeon).", "Our DFT code, HSE06 single point with band energies (15 atoms, 3×3×3 k-mesh, bands at 1 k-point): 18 s on 16 vCPUs (AMD EPYC).", "Our DFT code, r²SCAN single point with band energies (15 atoms, 5×5×5 k-mesh, bands at 4 k-points): 10 s on 4 vCPUs (AMD EPYC).", "Our DFT code, r²SCAN DFPT Γ-point phonons, permittivity and Born charges with their ground state (15 atoms, 4×4×4 k-mesh, further k-points of its own for the field's response): 35 s on 16 vCPUs (Intel Xeon).", "pydefect, finite-size charge corrections, 36 runs: 2 to 4 s each on 4 vCPUs (AMD EPYC), summing to 97 s.", "Its runs, timed or not, include those on the perfect crystal, and the semilocal search for the defect's structures."]}}